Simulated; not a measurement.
{"formula": "Fe3Co4Ga", "space_group": "P4/mmm", "property": "Bader charges", "method": {"name": "r²SCAN, with Bader's analysis of the density", "program": "our DFT code", "known_error": "In our tests on over 100 crystals, our DFT code's and VASP's mean charges of an element differed by 0.01 e in the median, and by about 0.3 e at most, in perchlorates, where our DFT code's match a calculation with all the electrons."}, "notes": ["A Bader charge is not an oxidation state: in a salt it's usually smaller, and in an alloy it also counts how the atoms share the space.", "Our own script averages the atoms' charges, and gives any maximum of the density on a bond between two like atoms of a non-metal or metalloid to those atoms.", "Electrons between the atoms, as in an electride, count as an atom's unless the density has a maximum there.", "The remaining notes are on the crystal's structure and ground state.", "r²SCAN can give a metal moments that are too large, or that the real one lacks, and can choose the wrong order."], "structure": {"cell": {"a": 4.016, "c": 5.69}, "sites": [["Fe", "1a", 0, 0, 0], ["Fe", "1b", 0, 0, 0.5], ["Fe", "1c", 0.5, 0.5, 0], ["Co", "4i", 0, 0.5, 0.2435], ["Ga", "1d", 0.5, 0.5, 0.5]], "relaxed_in": "r²SCAN", "starting_structure": "a calculated one from the Alexandria database"}, "values": {"mean_charges_e": {"Fe": 0.3, "Co": -0.27, "Ga": 0.17}, "mean_basin_volumes_Å3": {"Fe": 10.8, "Co": 11.9, "Ga": 11.9}}, "ground_state": {"method": "r²SCAN", "program": "our DFT code", "energy_above_hull_meV_per_atom": 0, "magnetic_order": "ferromagnetic"}, "run_times": {"this_property": ["Our DFT code, r²SCAN single point with Bader charges (8 atoms, 864 k-points, spin-polarised): 74 s on 4 vCPUs (AMD EPYC)."]}}